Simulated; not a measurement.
{"formula": "V3Cr", "space_group": "R-3m", "property": "electric field gradients and quadrupole couplings", "method": {"name": "r²SCAN", "program": "dft", "known_error": "In our tests on 74 crystals, none a known magnet or with a U, 83 quadrupole couplings lay typically 10% from the measured ones, but small ones can be far off, and in four salts with nearly degenerate d orbitals Fe's Mössbauer splittings were mostly 1.6 to 3 times too large."}, "notes": ["The gradients are for atoms at rest. Vzz is the tensor's principal value of largest size. A coupling is the size of eQVzz/h, for the isotope's tabulated quadrupole moment Q (Stone, IAEA, INDC(NDS)-0833, 2021). A site's number counts its element's sites in the structure's order.", "The gradients are those of the magnetic state, whose order, uneven filling of the orbitals or slight distortion can give a site a gradient or an asymmetry that the structure's symmetry forbids. Where it makes a site's atoms differ, the largest is given. An NQR line leaves out the hyperfine field of that order, which would split it.", "The remaining notes are on the crystal's structure and ground state.", "r²SCAN puts the magnetic metals Cr, Fe and Co too low in energy beside many of their compounds, so one that has been made can seem unstable, most of all where that element is among its competing phases.", "r²SCAN can give a metal moments that are too large, or that the real one lacks, and can choose the wrong order."], "caution": "Some of these results are doubtful; see the notes after them.", "structure": {"cell": {"a": 4.081, "c": 10.854}, "sites": [["V", "3a", 0, 0, 0], ["V", "6c", 0, 0, 0.2508], ["Cr", "3b", 0, 0, 0.5]], "relaxed_in": "r²SCAN", "starting_structure": "a calculated one from the Alexandria database"}, "values": {"sites": {"V1": {"Vzz_1e21_V_per_m2": -1.9, "asymmetry": 0.0, "Vzz_axis": "along c (towards a neighbouring V)", "isotope": "51V", "quadrupole_coupling_size_MHz": 2.39, "highest_NQR_line_MHz": 0.511}, "V2": {"Vzz_1e21_V_per_m2": -1.22, "asymmetry": 0.0, "Vzz_axis": "along c (along its bonds to Cr and V)", "isotope": "51V", "quadrupole_coupling_size_MHz": 1.53, "highest_NQR_line_MHz": 0.328}, "Cr": {"Vzz_1e21_V_per_m2": -1.2, "asymmetry": 0.0, "isotope": "53Cr", "quadrupole_coupling_size_MHz": 4.35, "highest_NQR_line_MHz": 2.18}}}, "ground_state": {"method": "r²SCAN", "program": "dft", "energy_above_hull_meV_per_atom": 13, "magnetic_order": "antiferromagnetic"}, "notes_on_the_results": {"notes": ["By Löwdin's projections, V1's d orbitals hold 4.07 electrons, and dxy + dx²−y² − (dxz + dyz)/2 − dz² is +0.07, with z along the axis of Vzz; V2's d orbitals hold 3.99 electrons, and dxy + dx²−y² − (dxz + dyz)/2 − dz² is +0.07, with z along the axis of Vzz. These counts move charge from anions to cations, so they compare only between sites with like neighbours, and to about 0.03 electron. A positive imbalance makes Vzz more positive, but uneven p orbitals, which aren't counted, often outweigh it.", "At Cr, a coarser mesh of k-points may change the gradient by up to a quarter, or by 0.04 × 10²¹ V/m² where it is small.", "The remaining notes are on the crystal's structure and ground state.", "The crystal's relaxation began in space group Fm-3m with 4 atoms in the primitive cell, and didn't keep that symmetry.", "Against the structure on which the magnetic orders were first compared, the lowest one's relaxation strains the crystal by up to 6.1%."]}, "run_times": {"this_property": ["r²SCAN single point with electric field gradients, 2 runs (8 atoms, spin-polarised): 23 s (2,048 k-points) and 52 s (4,000 k-points) on 16 vCPUs (AMD EPYC).", "r²SCAN single point (8 atoms, 2,048 k-points, spin-polarised): 36 s on 16 vCPUs (AMD EPYC).", "Together these used 30 vCPU-minutes."]}}